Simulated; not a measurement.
{"title": "Diffusion of Cu through ordered TiAlN₂, by N vacancies", "series": ["Cu in conducting nitrides, on a non-metal's site", "Guests in ordered TiAlN₂, on the N site"], "method": "Plane-wave PAW DFT in our DFT code, in a neutral periodic cell of the ideal crystal, of fixed size, at 0 K, with no zero-point energy or spin–orbit coupling. The learned potential PET-OMat-S 1.0 proposed starting structures, and gives none of the values. r²SCAN relaxed them with quicker settings: a 2×2×2 k-mesh, a smearing of 0.2 eV, coarser grids, larger cores for a host's late metals, and plane waves that fade out around 390 eV. r²SCAN's energies are single points at those structures, on a 6×6×6 mesh (interpolated from a coarser one) with that cutoff at 510 eV and a search for lower electronic and magnetic states, and are extrapolated from a smearing of 0.1 eV to none. PBEsol, RPBE and optB86b-vdW gave single points on the coarse mesh, with spin only where r²SCAN has moments and with those structures stretched to each one's own lattice, and take r²SCAN's correction for the mesh. HSE06 did likewise at r²SCAN's lattice, for r²SCAN's lowest form and highest saddle alone, though a hybrid on so coarse a mesh is unreliable in a conductor.", "search": "The potential found 14 forms and tried 64 paths between them. r²SCAN then made 15 relaxations, screened the saddles that could matter by single points, and made 6 climbing-image elastic bands, from bent starts. No saddle's vibrations were calculated. The search allows one vacancy, within 5.1 Å of the guest, and at most one host atom on a wrong site, so it leaves out clusters of vacancies. This is diffusion through the perfect lattice, while in a real film grain boundaries are often much faster.", "definitions": "The migration barrier is the highest saddle of the lowest path found on which the guest can travel without end, over the defect's lowest form. The pair has to travel as a whole, so the vacancy must also get round the guest, or leave it and come back. A binding energy is positive where the two attract. The activation energies are the highest saddle over the lone guest on its site, with and without the cost of making the vacancy, and hold at low temperature while few guests are paired. But where a vacancy costs less than the binding energy, most guests on these sites are paired in equilibrium, so the one with equilibrium vacancies counts from the pair, and equals the migration barrier. Clusters aren't allowed for. A guest that prefers another sort of site has to pay that difference too. A removed host atom joins its own pure element (hexagonal close-packed Ti; face-centred cubic Al; N₂ gas), so energies for different sites aren't for one equilibrium. A relaxation volume is by how much the defect would swell the crystal at a fixed shape (which the bulk modulus also assumes), and directions are on the conventional cell's three axes.", "known_errors": "Against measurements, the main method's activation energies with equilibrium vacancies, taken at a pure element's chemical potential or midway between the two and not at these records' narrower limits, were 51% off on average (2.25 eV, and at worst 101% too high, for Mo in MoSi₂) for 10 cases in TiC, ZrC, NbC, NiAl, MoSi₂, TiSi₂, CoSi₂ and TiN, and 9 were too high. That misses our mark for the values. The other functionals erred alike. The cell's size and the search's limits explain a part. The rest, which wasn't tested, is probably that real samples are off stoichiometry, and diffuse by clusters of defects or along boundaries. So diffusion in a real film may be many decades faster. The barrier wasn't checked apart from the other terms. In tests, a final mesh 1.6 times as dense moved 9 barriers by 0.01 eV on average (0.4% of their size, and 0.03 eV at most), and 21 vacancies' formation energies by 0.03 eV on average (1.4% of their size, and 0.13 eV at most). Cells of twice the size moved 14 barriers by 0.09 eV on average (3.0% of their size, and 0.39 eV at most), and 12 vacancies' formation energies by 0.07 eV on average (2.3% of their size, and 0.29 eV at most). VASP in our DFT code's place moved 7 barriers by 0.01 eV on average (0.3% of their size, and 0.02 eV at most), and 4 vacancies' formation energies by 0.01 eV on average (0.3% of their size, and 0.02 eV at most). The search can miss a lower path or form. Of 53 routes that a test searched again, twice as hard and with other potentials, 4 ended with a saddle or a resting form over 0.1 eV lower, and 2 with one that much higher, by up to 23% of the barrier. Binding energies are less sure in proportion. The denser mesh moved 7 of them by 0.03 eV on average (9% of their size, and 0.06 eV at most), and the larger cells moved 10 by 0.04 eV (10%, and 0.14 eV at most).", "host": {"name": "ordered TiAlN₂", "structure": "rock salt with its two metals in the γ-LiFeO₂ order, as a model of the random alloy", "space_group": "I4_1/amd (141)", "r²SCAN lattice constants, Å": [4.155, 4.155, 8.316], "r²SCAN bulk modulus, GPa": 278, "supercell": "128 sites, at least 11.75 Å from their images", "formation energy, eV per atom": {"r²SCAN": -1.56, "PBEsol": -1.51, "RPBE": -1.14, "optB86b-vdW": -1.54}, "r²SCAN mean Bader charges, e": {"Ti": 1.85, "Al": 2.54, "N": -2.19}}, "values": {"migration barrier, eV": {"r²SCAN": 3.7, "PBEsol": 3.33, "RPBE": 3.21, "optB86b-vdW": 3.43, "HSE06": 3.7}, "vacancy's formation energy, eV": {"against pure N": {"r²SCAN": 4.14, "PBEsol": 3.79, "RPBE": 3.1, "optB86b-vdW": 3.96}}, "activation energy with equilibrium vacancies, eV": {"against pure N": {"r²SCAN": 6.83, "PBEsol": 6.44, "RPBE": 5.5, "optB86b-vdW": 6.61}}, "binding energy of the lowest pair, eV": {"r²SCAN": 1.01, "PBEsol": 0.68, "RPBE": 0.82, "optB86b-vdW": 0.78}, "activation energy at a fixed concentration of vacancies, eV": {"r²SCAN": 2.69, "PBEsol": 2.65, "RPBE": 2.4, "optB86b-vdW": 2.65}, "r²SCAN binding energy of a pair 5.01 Å apart, partly with the quicker settings, eV": 0.0, "the path's highest hop that moves the guest": {"in which": "the guest moves 2.63 Å", "its top over the lowest pair, eV": {"r²SCAN": 1.78, "PBEsol": 1.54, "RPBE": 1.58, "optB86b-vdW": 1.67}}, "directions": "That barrier is for travel in all three dimensions.", "agreement": "r²SCAN, PBEsol, RPBE and optB86b-vdW put the migration barrier from 3.21 to 3.70 eV, a spread of 13% of r²SCAN's value."}, "rates": {"about": "Each is log₁₀ of a rate in s⁻¹, as ν exp(−E/kT) with that functional's energy. ν is 12 THz, the frequency in a sine-shaped well of the limiting hop's r²SCAN height, length and mass. That leaves out the entropy and the number of equivalent hops, which can add two or more decades, and an error of 0.1 eV is 0.75 decades at 400 °C.", "one pair's passages over the highest saddle": {"100 °C": {"r²SCAN": -37.0, "PBEsol": -31.9, "RPBE": -30.3, "optB86b-vdW": -33.3}, "400 °C": {"r²SCAN": -14.7, "PBEsol": -11.9, "RPBE": -11.0, "optB86b-vdW": -12.6}, "800 °C": {"r²SCAN": -4.3, "PBEsol": -2.6, "RPBE": -2.0, "optB86b-vdW": -3.0}}}, "the lowest form, in r²SCAN": {"form": "The guest is on a site of N, 0.36 Å from its centre. Empty site: N (2.5 Å from the guest).", "guest's nearest atoms' distances, Å": {"Al": [2.14, 2.17, 2.46], "Ti": [2.24, 2.24, 2.41]}, "guest's Bader charge, e": -1.94, "guest's Bader volume, Å³": 17.6, "guest's moment, μB": 0.0, "relaxation volume, Å³": 10.6, "atoms around the guest (x y z from it, Å)": "Al 0.00 2.11 -0.35; Al 0.00 -0.47 2.11; Ti 2.20 -0.37 -0.21; Ti -2.20 -0.37 -0.21; Ti 0.00 -0.36 -2.39; Al 0.00 -2.45 -0.23; N 2.14 1.80 -0.38; N -2.14 1.80 -0.38; N 0.00 1.80 -2.27; N 2.12 -0.38 1.98; N -2.12 -0.38 1.98; N 0.00 -2.44 1.79; Ti 1.84 1.68 1.75; Ti -1.84 1.68 1.75; N 2.08 -0.33 -2.41; N -2.08 -0.33 -2.41; N 2.11 -2.42 -0.33; N -2.11 -2.42 -0.33; N 0.00 -2.42 -2.24"}, "the highest saddle, in r²SCAN": {"on a hop in which": "an atom of N moves 3.08 Å", "that atom's nearest atoms' distances, Å": {"Al": [1.78], "Cu": [1.84], "Ti": [1.88, 2.16]}, "guest's nearest atoms' distances, Å": {"N": [1.84], "Ti": [2.23, 2.26, 2.29], "Al": [2.23, 2.29, 2.32]}, "guest's Bader charge, e": -1.2, "guest's Bader volume, Å³": 14.5, "guest's moment, μB": 0.0, "relaxation volume, Å³": 16.4, "atoms around the guest (x y z from it, Å)": "N 0.90 1.42 0.74; Ti -2.21 -0.26 -0.01; Al 0.11 -0.27 2.21; Ti 2.26 -0.09 0.01; Al -0.25 2.25 -0.32; Ti 0.01 -0.23 -2.28; Al 0.03 -2.32 -0.06; N 0.01 1.92 -2.12; N -2.12 1.93 -0.16; N -2.08 -0.19 2.14; N 0.03 -2.28 1.96; N -2.07 -0.19 -2.24; N 2.10 -0.17 -2.23; N 0.02 -2.28 -2.07; N 2.14 -2.23 -0.14; N -2.11 -2.29 -0.15; N 2.19 -0.23 2.21; Ti -2.05 1.87 1.99"}, "path": {"about": "Energies here are r²SCAN's with the quicker settings, over form A, which is the lowest with the final ones. These hops can be repeated without end, and each round advances the guest by 2.08 Å along [0 0 1] on average.", "forms": {"A": {"energy, eV": 0.0, "form": "The guest is on a site of N, 0.36 Å from its centre. Empty site: N (2.5 Å from the guest)."}, "B": {"energy, eV": 0.64, "form": "The guest is on a site of N, 0.19 Å from its centre. Empty site: N (2.8 Å from the guest)."}}, "hops": [{"from": "A", "to": "B", "in which": "an atom of N moves 3.08 Å", "top, eV": 3.72}, {"from": "B", "to": "B", "in which": "the guest moves 2.63 Å", "top, eV": 1.84}, {"from": "B", "to": "A", "in which": "an atom of N moves 3.08 Å", "top, eV": 3.72}, {"from": "A", "to": "A", "in which": "the guest moves 2.15 Å", "top, eV": 0.81}]}, "run_times": ["r²SCAN relaxation of the perfect supercell, in our DFT code (128 atoms): 61 s on 16 vCPUs (AMD EPYC).", "r²SCAN single points at the full cutoff, on the fine mesh with a search for lower electronic states, and on the coarse mesh, in our DFT code, 8 runs (127 to 128 atoms): 960 to 2,552 s each on 16 vCPUs (AMD EPYC).", "single points in PBEsol, RPBE, optB86b-vdW, in our DFT code, 4 runs (127 to 128 atoms): 66 to 2,363 s each on 8 vCPUs (AMD EPYC).", "relaxations of a reference crystal or molecule in each functional, in our DFT code, 10 runs (1 to 8 atoms): 4 to 107 s each on 8 vCPUs (AMD EPYC).", "a search for forms and paths with the learned potential PET-OMat-S 1.0, which only proposes structures (127 atoms): 650 s on 8 vCPUs (AMD EPYC).", "a stretch of the search for the lowest path, which is many r²SCAN relaxations and elastic bands, in our DFT code (127 atoms): 1,404 s on 16 vCPUs (AMD EPYC).", "single points in HSE06, in our DFT code (127 atoms): 581 s on one H200.", "a search for single sites' forms with the learned potential PET-OMat-S 1.0, which only proposes structures, 2 runs (127 to 128 atoms): 53 to 343 s each on 4 vCPUs (Intel Xeon).", "r²SCAN relaxations of one site, in our DFT code, 2 runs (127 to 128 atoms): 53 to 102 s each on 8 vCPUs (AMD EPYC)."]}